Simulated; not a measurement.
{"material": "HfPt₃ on Si(001)", "family": "metallic compounds on silicon and germanium", "design": {"semiconductor": "Si", "face": "(001)", "contact": "HfPt3"}, "name": "HfPt₃ on Si(001)", "semiconductor": "Si", "semiconductor_face": "(001)", "contact": "HfPt3", "contact_structure": "relaxed from COD 1523507", "contact_space_group": "P6_3/mmc", "spin": "none, so any magnetic order is left out", "terminating_element": null, "segregated_element": null, "method": "Periodic cells of alternating semiconductor and contact, each with two interfaces and its own orientation of the contact, which takes the strain. The learned potential PET-MAD chose each cell's endings and arrangement. Our DFT code then relaxed all but the semiconductor's middle in r²SCAN (PAW, 480 eV). A barrier joins r²SCAN's Fermi level to the bulk's HSE06 band edges through the electrostatic potential in that middle, with spin–orbit coupling in the valence edge. It and the interface energy are means of the cell's two interfaces. The interface energy is against the bulk semiconductor and the strained contact, whose strain energy is the learned potential's, at the chemical potentials given, which are in the middle of any range that is left free, and against the pure element for any added atoms. That with no reservoir has each cell at the potentials that favour it least, of those that the two crystals allow. A relaxation has settled once its forces are under 0.12 eV/Å and the next step promises under 0.03 eV, or once they are under 0.35 eV/Å and two steps have gained under 0.03 eV.", "check_against_measurements": {"summary": "This method failed its comparison with measurements on such contacts. Against published barriers of 12 compound contacts on Si and Ge, half of them sputtered nitrides and most with one reading, it was 0.30 eV off (root mean square). The difference between two contacts was 0.36 eV off, which is worse than the 0.26 eV of predicting none, and had the right sign in only 7 of 18 pairs that differ by 0.2 eV or more. Three of the nitrides, including the worst miss, had an amorphous layer at the interface, which the calculation lacks, but it fails without them too. SiGe and interface energies are unchecked. So these values are this method's, and aren't known to be a real contact's.", "properties": {}}, "notes": ["every interface is clean and at 0 K; the search lets the outer 3 to 4 Å of each crystal mix, which for a reactive metal can take up most or all of the contact, as that may be only 11 Å thick", "the search is short and can miss the lowest arrangement, and the barriers have no image lowering or band bending", "the k-mesh is shifted to leave out the zone's centre, so states at a band's very edge aren't sampled; a negative barrier means that the Fermi level lies in the band, and its size is rough", "VASP supplied the band edges' small steps from the k-mesh to the true extrema, and the spin–orbit shift"], "caution": "Some of these results are doubtful; see the notes after them.", "electron_barrier_eV": 0.6, "hole_barrier_eV": 0.52, "hse06_band_gap_eV": 1.12, "interface_energy_J_per_m2": 0.66, "interface_energy_with_no_reservoir_J_per_m2": 1.18, "values_are": "means over the cells", "cells_without_a_result": 0, "barrier_standard_error_eV": 0.14, "barrier_standard_error_is": "from the 0.14 eV by which such a contact's cells usually scatter", "chemical_potentials_against_the_elements_eV": {"Si": 0.0, "Hf": -2.3, "Pt": -0.77}, "cells": [{"contact_face": "(10-11)", "contact_strains_percent": [3.8, -4.0], "area_angstrom2": 118.4, "formula": "Hf26Pt88Si133", "electron_barrier_eV": 0.6, "hole_barrier_eV": 0.52, "interface_energy_J_per_m2": 0.66, "rough_electron_barriers_at_the_semiconductors_upper_and_lower_faces_from_the_field_in_its_middle_eV": [0.73, 0.48], "depth_of_the_deepest_atom_whose_bonding_differs_from_the_bulks_angstrom": 4.1, "k_mesh": [6, 2, 1], "largest_force_eV_per_angstrom": 0.088, "relaxation_settled": true, "thickest_mixed_layer_angstrom": 2.5, "contact_atoms": 114, "contact_atoms_over_3.6_angstrom_from_the_semiconductors": 67, "structure_from_the_learned_potential": {"lattice_angstrom": [[3.846, 3.846, 0.0], [-15.386, 15.386, 0.0], [4.732, -4.876, 37.706]], "species": ["Hf", "Hf", "Pt", "Pt", "Pt", "Hf", "Pt", "Pt", "Pt", "Hf", "Pt", "Pt", "Hf", "Pt", "Pt", "Hf", "Pt", "Pt", "Pt", "Pt", "Hf", "Pt", "Pt", "Hf", "Pt", "Pt", "Pt", "Pt", "Pt", "Pt", "Pt", "Pt", "Si", "Si", "Si", "Si", "Si", "Si", "Si", "Pt", "Si", "Si", "Si", "Si", "Si", "Si", "Si", "Si", "Si", "Si", "Si", "Si", "Si", "Si", "Si", "Si", "Si", "Si", "Si", "Si", "Si", "Si", "Si", "Si", "Si", "Si", "Si", "Si", "Si", "Si", "Si", "Si", "Si", "Si", "Si", "Si", "Si", "Si", "Si", "Si", "Si", "Si", "Si", "Si", "Si", "Si", "Si", "Si", "Si", "Si", "Si", "Si", "Si", "Si", "Si", "Si", "Si", "Si", "Si", "Si", "Si", "Si", "Si", "Si", "Si", "Si", "Si", "Si", "Si", "Si", "Si", "Si", "Si", "Si", "Si", "Si", "Si", "Si", "Si", "Si", "Si", "Si", "Si", "Si", "Si", "Si", "Si", "Si", "Si", "Si", "Si", "Si", "Si", "Si", "Si", "Si", "Si", "Si", "Si", "Si", "Si", "Si", "Si", "Si", "Si", "Si", "Si", "Si", "Si", "Si", "Si", "Si", "Si", "Si", "Si", "Si", "Si", "Si", "Si", "Pt", "Si", "Pt", "Pt", "Si", "Pt", "Si", "Si", "Si", "Pt", "Pt", "Si", "Hf", "Pt", "Pt", "Pt", "Pt", "Pt", "Pt", "Hf", "Pt", "Pt", "Si", "Pt", "Pt", "Hf", "Pt", "Hf", "Pt", "Pt", "Pt", "Pt", "Pt", "Hf", "Pt", "Hf", "Pt", "Pt", "Hf", "Hf", "Pt", "Pt", "Pt", "Pt", "Hf", "Hf", "Pt", "Pt", "Pt", "Pt", "Pt", "Pt", "Pt", "Pt", "Pt", "Pt", "Pt", "Pt", "Hf", "Hf", "Pt", "Pt", "Pt", "Pt", "Pt", "Pt", "Hf", "Hf", "Hf", "Hf", "Pt", "Pt", "Pt", "Pt", "Pt", "Pt", "Hf", "Hf", "Pt", "Pt", "Pt", "Pt", "Pt", "Pt", "Pt", "Pt", "Pt", "Pt"], "cartesian_positions_angstrom": [[-9.569, 15.47, -14.431], [-3.785, 5.893, -14.454], [-1.859, 7.833, -14.521], [-11.565, 13.608, -14.415], [-14.295, 14.453, -14.179], [0.172, 5.696, -14.135], [-12.402, 16.382, -14.154], [-6.514, 6.72, -14.116], [-4.592, 8.673, -14.121], [-9.43, 11.494, -13.989], [-7.539, 13.47, -14.016], [-1.832, 3.808, -14.084], [0.259, 1.802, -13.807], [-7.325, 9.444, -13.73], [2.182, 3.715, -13.768], [-5.445, 11.4, -13.676], [-1.964, 5.984, -12.31], [-9.725, 13.687, -12.218], [-10.556, 16.532, -12.142], [-11.63, 11.719, -11.983], [-2.659, 8.702, -12.061], [-4.662, 6.877, -12.0], [-3.884, 4.068, -11.937], [-12.497, 14.628, -11.988], [-7.601, 11.581, -11.816], [-0.057, 3.959, -11.814], [-9.545, 9.675, -11.794], [-1.925, 1.999, -11.801], [-7.381, 7.697, -11.602], [-15.214, 15.364, -11.608], [-13.301, 17.344, -11.541], [-5.419, 9.504, -11.522], [-7.772, 13.575, -10.515], [-0.142, 5.962, -10.464], [-7.63, 9.711, -10.294], [0.026, 1.991, -10.342], [-3.835, 5.654, -10.198], [-11.265, 13.001, -10.056], [-11.363, 17.504, -9.98], [-10.413, 15.258, -9.818], [-3.815, 10.092, -9.845], [-9.628, 9.648, -8.998], [-1.985, 1.996, -9.03], [-1.905, 5.805, -8.876], [1.947, 1.967, -8.874], [-1.846, 9.528, -8.768], [-5.806, 9.639, -8.782], [-13.177, 13.456, -8.752], [-9.334, 13.324, -8.74], [1.892, 3.93, -7.58], [-1.908, 3.856, -7.557], [-5.802, 11.615, -7.529], [-5.762, 7.671, -7.479], [-13.448, 15.422, -7.484], [-9.58, 11.43, -7.452], [-1.927, 7.644, -7.414], [-9.636, 15.348, -7.412], [-3.867, 11.547, -6.146], [-7.674, 11.533, -6.102], [-3.811, 3.842, -6.128], [-3.857, 7.69, -6.097], [-0.031, 0.008, -6.166], [0.001, 3.853, -6.158], [-7.668, 15.378, -6.118], [-11.558, 15.392, -6.087], [-7.693, 9.616, -4.76], [-7.693, 13.462, -4.76], [-3.846, 5.77, -4.76], [-3.846, 9.616, -4.76], [0.0, 1.923, -4.76], [0.0, 5.77, -4.76], [-11.539, 13.462, -4.76], [-11.539, 17.309, -4.76], [-1.923, 9.616, -3.4], [-5.77, 9.616, -3.4], [-1.923, 1.923, -3.4], [-1.923, 5.77, -3.4], [-13.462, 13.462, -3.4], [1.923, 1.923, -3.4], [-9.616, 9.616, -3.4], [-9.616, 13.462, -3.4], [-5.77, 7.693, -2.04], [-5.77, 11.539, -2.04], [-1.923, 3.846, -2.04], [-1.923, 7.693, -2.04], [-13.462, 15.386, -2.04], [1.923, 3.846, -2.04], [-9.616, 11.539, -2.04], [-9.616, 15.386, -2.04], [-3.846, 3.846, -0.68], [-3.846, 7.693, -0.68], [0.0, 0.0, -0.68], [0.0, 3.846, -0.68], [-7.693, 15.386, -0.68], [-11.539, 15.386, -0.68], [-7.693, 7.693, -0.68], [-7.693, 11.539, -0.68], [-3.846, 5.77, 0.68], [-3.846, 9.616, 0.68], [0.0, 1.923, 0.68], [0.0, 5.77, 0.68], [-11.539, 13.462, 0.68], [-11.539, 17.309, 0.68], [-7.693, 9.616, 0.68], [-7.693, 13.462, 0.68], [-1.923, 1.923, 2.04], [-1.923, 5.77, 2.04], [-13.462, 13.462, 2.04], [1.923, 1.923, 2.04], [-9.616, 9.616, 2.04], [-9.616, 13.462, 2.04], [-1.923, 9.616, 2.04], [-5.77, 9.616, 2.04], [-1.923, 3.846, 3.4], [-1.923, 7.693, 3.4], [-13.462, 15.386, 3.4], [1.923, 3.846, 3.4], [-9.616, 11.539, 3.4], [-9.616, 15.386, 3.4], [-5.77, 7.693, 3.4], [-5.77, 11.539, 3.4], [0.0, 0.0, 4.76], [0.0, 3.846, 4.76], [-7.693, 15.386, 4.76], [-11.539, 15.386, 4.76], [-7.693, 7.693, 4.76], [-7.693, 11.539, 4.76], [-3.846, 3.846, 4.76], [-3.846, 7.693, 4.76], [-0.052, 1.935, 6.109], [0.05, 5.767, 6.092], [-11.562, 13.466, 6.13], [-11.584, 17.31, 6.157], [-7.632, 9.598, 6.133], [-7.68, 13.471, 6.079], [-3.875, 5.765, 6.128], [-3.839, 9.604, 6.172], [-1.879, 5.8, 7.365], [-9.594, 9.604, 7.408], [-9.594, 13.472, 7.424], [1.921, 5.753, 7.533], [1.818, 1.967, 7.503], [-9.65, 17.303, 7.525], [-5.742, 9.553, 7.592], [-1.922, 9.558, 7.585], [-1.914, 3.922, 8.733], [-9.551, 11.522, 8.731], [-5.784, 11.593, 8.822], [-13.615, 15.421, 8.849], [-9.583, 15.319, 8.907], [-1.957, 7.541, 8.933], [1.891, 3.849, 8.956], [-5.634, 7.59, 9.033], [-11.663, 16.295, 9.892], [-3.727, 4.695, 9.991], [-11.408, 11.958, 10.034], [-7.72, 11.75, 10.164], [-3.876, 11.528, 10.176], [-0.111, 4.127, 10.182], [-3.768, 7.107, 10.458], [-11.73, 18.654, 10.459], [-10.865, 14.219, 10.819], [-0.636, 6.428, 10.854], [-4.426, 9.451, 11.133], [-13.382, 15.285, 11.31], [-8.652, 13.717, 11.368], [-7.786, 9.708, 11.495], [-0.246, 2.242, 11.629], [-3.947, 4.828, 12.398], [-11.61, 11.834, 12.374], [-2.174, 6.473, 12.69], [-10.97, 16.784, 12.673], [-7.89, 11.886, 12.673], [-2.347, 2.356, 12.737], [-0.454, 4.374, 12.722], [-2.984, 8.757, 12.826], [-4.01, 11.55, 12.903], [-9.769, 9.853, 12.801], [-5.227, 7.132, 12.956], [3.546, 4.047, 12.874], [-5.927, 9.712, 13.017], [-12.061, 14.123, 12.926], [1.679, 2.168, 13.05], [-0.644, 6.419, 14.604], [-8.226, 13.98, 14.573], [-10.115, 12.105, 14.61], [-2.447, 4.368, 14.701], [-12.932, 12.911, 14.791], [-0.457, 2.38, 14.862], [-6.144, 11.845, 14.922], [-10.99, 14.911, 14.847], [-5.186, 5.252, 15.023], [1.431, 4.356, 14.876], [-3.296, 7.147, 15.048], [-8.155, 10.028, 14.966], [-11.798, 17.625, 15.187], [-6.025, 7.971, 15.406], [-4.082, 9.882, 15.321], [-13.778, 15.73, 15.137], [-0.663, 4.521, 16.781], [-10.308, 10.252, 16.731], [-2.579, 2.619, 16.777], [-8.343, 12.198, 16.752], [-11.113, 13.042, 17.061], [-1.493, 7.291, 17.206], [-0.526, 0.55, 17.014], [-6.293, 10.14, 17.135], [-9.19, 14.964, 17.044], [-3.4, 5.349, 17.187], [1.401, 2.464, 17.01], [-8.224, 8.216, 17.118], [-10.011, 17.702, 17.349], [-4.244, 8.085, 17.545], [-11.938, 15.815, 17.374], [-6.154, 6.178, 17.534], [-0.765, 2.716, 18.883], [-6.574, 12.34, 18.892], [1.164, 4.633, 18.926], [-8.474, 10.394, 18.929], [-9.321, 13.168, 19.228], [-3.51, 3.542, 19.316], [-12.181, 17.972, 19.206], [-6.42, 8.343, 19.329], [-11.24, 11.242, 19.229], [-1.587, 5.468, 19.319], [-14.105, 16.041, 19.208], [-4.501, 10.268, 19.335], [-10.146, 15.918, 19.548], [-4.341, 6.28, 19.694], [-12.053, 13.975, 19.588], [-2.41, 8.198, 19.725], [-0.879, 0.9, 21.056], [-6.693, 10.519, 21.109], [1.063, 2.834, 21.066], [-8.592, 8.609, 21.095], [-7.524, 13.294, 21.393], [-1.687, 3.663, 21.439], [-12.301, 16.145, 21.405], [-6.519, 6.535, 21.513], [-9.45, 11.372, 21.395], [0.229, 5.593, 21.448], [-14.222, 14.222, 21.404], [-4.603, 8.446, 21.513], [-10.288, 14.097, 21.753], [-0.62, 8.313, 21.858], [-12.182, 12.192, 21.746], [-2.528, 6.421, 21.86]]}, "structure_relaxed_in_r2scan": {"lattice_angstrom": [[3.846, 3.846, 0.0], [-15.386, 15.386, 0.0], [4.807, -4.824, 37.71]], "species": ["Hf", "Hf", "Pt", "Pt", "Pt", "Hf", "Pt", "Pt", "Pt", "Hf", "Pt", "Pt", "Hf", "Pt", "Pt", "Hf", "Pt", "Pt", "Pt", "Pt", "Hf", "Pt", "Pt", "Hf", "Pt", "Pt", "Pt", "Pt", "Pt", "Pt", "Pt", "Pt", "Si", "Si", "Si", "Si", "Si", "Si", "Si", "Pt", "Si", "Si", "Si", "Si", "Si", "Si", "Si", "Si", "Si", "Si", "Si", "Si", "Si", "Si", "Si", "Si", "Si", "Si", "Si", "Si", "Si", "Si", "Si", "Si", "Si", "Si", "Si", "Si", "Si", "Si", "Si", "Si", "Si", "Si", "Si", "Si", "Si", "Si", "Si", "Si", "Si", "Si", "Si", "Si", "Si", "Si", "Si", "Si", "Si", "Si", "Si", "Si", "Si", "Si", "Si", "Si", "Si", "Si", "Si", "Si", "Si", "Si", "Si", "Si", "Si", "Si", "Si", "Si", "Si", "Si", "Si", "Si", "Si", "Si", "Si", "Si", "Si", "Si", "Si", "Si", "Si", "Si", "Si", "Si", "Si", "Si", "Si", "Si", "Si", "Si", "Si", "Si", "Si", "Si", "Si", "Si", "Si", "Si", "Si", "Si", "Si", "Si", "Si", "Si", "Si", "Si", "Si", "Si", "Si", "Si", "Si", "Si", "Si", "Si", "Si", "Si", "Si", "Si", "Si", "Pt", "Si", "Pt", "Pt", "Si", "Pt", "Si", "Si", "Si", "Pt", "Pt", "Si", "Hf", "Pt", "Pt", "Pt", "Pt", "Pt", "Pt", "Hf", "Pt", "Pt", "Si", "Pt", "Pt", "Hf", "Pt", "Hf", "Pt", "Pt", "Pt", "Pt", "Pt", "Hf", "Pt", "Hf", "Pt", "Pt", "Hf", "Hf", "Pt", "Pt", "Pt", "Pt", "Hf", "Hf", "Pt", "Pt", "Pt", "Pt", "Pt", "Pt", "Pt", "Pt", "Pt", "Pt", "Pt", "Pt", "Hf", "Hf", "Pt", "Pt", "Pt", "Pt", "Pt", "Pt", "Hf", "Hf", "Hf", "Hf", "Pt", "Pt", "Pt", "Pt", "Pt", "Pt", "Hf", "Hf", "Pt", "Pt", "Pt", "Pt", "Pt", "Pt", "Pt", "Pt", "Pt", "Pt"], "cartesian_positions_angstrom": [[-9.618, 15.417, -14.398], [-3.83, 5.846, -14.45], [-1.911, 7.804, -14.565], [-11.629, 13.56, -14.403], [-14.345, 14.373, -14.164], [0.113, 5.676, -14.205], [-12.458, 16.321, -14.118], [-6.548, 6.687, -14.147], [-4.62, 8.62, -14.148], [-9.447, 11.453, -13.998], [-7.577, 13.431, -14.029], [-1.851, 3.791, -14.152], [0.192, 1.768, -13.812], [-7.33, 9.42, -13.774], [2.126, 3.637, -13.792], [-5.465, 11.372, -13.694], [-2.049, 5.941, -12.372], [-9.753, 13.605, -12.238], [-10.61, 16.432, -12.091], [-11.655, 11.63, -11.997], [-2.693, 8.648, -12.098], [-4.711, 6.835, -11.98], [-3.94, 4.016, -11.856], [-12.605, 14.553, -11.983], [-7.61, 11.547, -11.806], [-0.197, 3.979, -11.83], [-9.543, 9.635, -11.916], [-2.022, 1.964, -12.057], [-7.394, 7.675, -11.648], [-15.32, 15.335, -11.635], [-13.367, 17.271, -11.535], [-5.429, 9.471, -11.599], [-7.703, 13.514, -10.468], [-0.066, 5.895, -10.376], [-7.667, 9.675, -10.292], [-0.086, 2.012, -10.419], [-3.804, 5.652, -10.176], [-11.264, 12.972, -10.11], [-11.386, 17.559, -9.963], [-10.64, 15.274, -9.701], [-3.849, 10.058, -9.891], [-9.625, 9.62, -8.95], [-1.976, 2.0, -8.943], [-1.878, 5.792, -8.854], [1.906, 1.964, -8.91], [-1.854, 9.523, -8.8], [-5.825, 9.635, -8.781], [-13.179, 13.456, -8.8], [-9.361, 13.344, -8.799], [1.898, 3.906, -7.561], [-1.908, 3.863, -7.506], [-5.812, 11.592, -7.497], [-5.778, 7.666, -7.491], [-13.451, 15.418, -7.505], [-9.579, 11.454, -7.465], [-1.931, 7.651, -7.422], [-9.634, 15.329, -7.429], [-3.867, 11.541, -6.143], [-7.69, 11.534, -6.094], [-3.827, 3.844, -6.118], [-3.866, 7.688, -6.106], [-0.022, 0.0, -6.164], [0.007, 3.854, -6.14], [-7.673, 15.383, -6.13], [-11.56, 15.395, -6.094], [-7.693, 9.616, -4.76], [-7.693, 13.462, -4.76], [-3.846, 5.77, -4.76], [-3.846, 9.616, -4.76], [0.0, 1.923, -4.76], [0.0, 5.77, -4.76], [-11.539, 13.462, -4.76], [-11.539, 17.309, -4.76], [-1.923, 9.616, -3.4], [-5.77, 9.616, -3.4], [-1.923, 1.923, -3.4], [-1.923, 5.77, -3.4], [-13.462, 13.462, -3.4], [1.923, 1.923, -3.4], [-9.616, 9.616, -3.4], [-9.616, 13.462, -3.4], [-5.77, 7.693, -2.04], [-5.77, 11.539, -2.04], [-1.923, 3.846, -2.04], [-1.923, 7.693, -2.04], [-13.462, 15.386, -2.04], [1.923, 3.846, -2.04], [-9.616, 11.539, -2.04], [-9.616, 15.386, -2.04], [-3.846, 3.846, -0.68], [-3.846, 7.693, -0.68], [0.0, 0.0, -0.68], [0.0, 3.846, -0.68], [-7.693, 15.386, -0.68], [-11.539, 15.386, -0.68], [-7.693, 7.693, -0.68], [-7.693, 11.539, -0.68], [-3.846, 5.77, 0.68], [-3.846, 9.616, 0.68], [0.0, 1.923, 0.68], [0.0, 5.77, 0.68], [-11.539, 13.462, 0.68], [-11.539, 17.309, 0.68], [-7.693, 9.616, 0.68], [-7.693, 13.462, 0.68], [-1.923, 1.923, 2.04], [-1.923, 5.77, 2.04], [-13.462, 13.462, 2.04], [1.923, 1.923, 2.04], [-9.616, 9.616, 2.04], [-9.616, 13.462, 2.04], [-1.923, 9.616, 2.04], [-5.77, 9.616, 2.04], [-1.923, 3.846, 3.4], [-1.923, 7.693, 3.4], [-13.462, 15.386, 3.4], [1.923, 3.846, 3.4], [-9.616, 11.539, 3.4], [-9.616, 15.386, 3.4], [-5.77, 7.693, 3.4], [-5.77, 11.539, 3.4], [0.0, 0.0, 4.76], [0.0, 3.846, 4.76], [-7.693, 15.386, 4.76], [-11.539, 15.386, 4.76], [-7.693, 7.693, 4.76], [-7.693, 11.539, 4.76], [-3.846, 3.846, 4.76], [-3.846, 7.693, 4.76], [-0.04, 1.937, 6.105], [0.06, 5.764, 6.083], [-11.564, 13.465, 6.131], [-11.585, 17.314, 6.15], [-7.646, 9.598, 6.122], [-7.697, 13.474, 6.075], [-3.87, 5.764, 6.136], [-3.833, 9.602, 6.174], [-1.866, 5.802, 7.351], [-9.613, 9.621, 7.39], [-9.603, 13.476, 7.434], [1.933, 5.757, 7.522], [1.828, 1.973, 7.499], [-9.654, 17.32, 7.522], [-5.76, 9.551, 7.57], [-1.914, 9.539, 7.605], [-1.883, 3.923, 8.718], [-9.554, 11.517, 8.745], [-5.825, 11.6, 8.772], [-13.574, 15.439, 8.858], [-9.563, 15.34, 8.898], [-1.915, 7.506, 8.962], [1.918, 3.852, 8.947], [-5.657, 7.605, 9.007], [-11.613, 16.321, 9.888], [-3.682, 4.685, 10.0], [-11.408, 11.967, 10.034], [-7.716, 11.685, 10.174], [-3.926, 11.51, 10.09], [-0.078, 4.131, 10.15], [-3.808, 7.096, 10.436], [-11.705, 18.671, 10.478], [-10.854, 14.208, 10.811], [-0.64, 6.412, 10.863], [-4.408, 9.438, 11.087], [-13.341, 15.309, 11.315], [-8.687, 13.637, 11.458], [-7.798, 9.648, 11.448], [-0.205, 2.265, 11.586], [-3.939, 4.847, 12.408], [-11.687, 11.806, 12.367], [-2.178, 6.546, 12.671], [-10.998, 16.815, 12.692], [-7.926, 11.814, 12.7], [-2.298, 2.407, 12.737], [-0.38, 4.38, 12.725], [-2.968, 8.848, 12.836], [-3.981, 11.552, 13.001], [-9.779, 9.773, 12.78], [-5.185, 7.2, 12.945], [3.573, 4.106, 12.88], [-5.919, 9.761, 12.972], [-12.067, 14.107, 12.912], [1.692, 2.226, 13.048], [-0.61, 6.48, 14.564], [-8.216, 13.946, 14.561], [-10.122, 12.063, 14.599], [-2.402, 4.416, 14.66], [-12.905, 12.908, 14.791], [-0.425, 2.432, 14.898], [-6.159, 11.846, 14.936], [-10.989, 14.913, 14.825], [-5.156, 5.296, 15.016], [1.464, 4.402, 14.855], [-3.257, 7.186, 15.03], [-8.142, 10.005, 14.952], [-11.789, 17.662, 15.17], [-5.982, 7.997, 15.433], [-4.073, 9.922, 15.294], [-13.759, 15.768, 15.1], [-0.633, 4.558, 16.775], [-10.292, 10.234, 16.744], [-2.558, 2.669, 16.761], [-8.346, 12.194, 16.76], [-11.097, 13.046, 17.045], [-1.462, 7.332, 17.191], [-0.501, 0.582, 17.009], [-6.284, 10.152, 17.146], [-9.177, 14.967, 17.016], [-3.366, 5.387, 17.169], [1.432, 2.487, 17.004], [-8.206, 8.218, 17.128], [-10.002, 17.735, 17.31], [-4.216, 8.108, 17.534], [-11.922, 15.852, 17.334], [-6.127, 6.208, 17.521], [-0.75, 2.756, 18.86], [-6.566, 12.346, 18.902], [1.193, 4.662, 18.907], [-8.459, 10.396, 18.931], [-9.303, 13.175, 19.223], [-3.482, 3.574, 19.303], [-12.154, 17.995, 19.184], [-6.397, 8.361, 19.336], [-11.224, 11.249, 19.211], [-1.556, 5.496, 19.305], [-14.08, 16.066, 19.181], [-4.476, 10.281, 19.336], [-10.127, 15.936, 19.517], [-4.316, 6.312, 19.687], [-12.031, 13.988, 19.558], [-2.38, 8.225, 19.717], [-0.849, 0.913, 21.038], [-6.674, 10.515, 21.144], [1.091, 2.856, 21.047], [-8.564, 8.606, 21.108], [-7.506, 13.287, 21.39], [-1.644, 3.679, 21.412], [-12.285, 16.17, 21.364], [-6.495, 6.552, 21.518], [-9.431, 11.363, 21.402], [0.261, 5.623, 21.438], [-14.196, 14.242, 21.371], [-4.584, 8.471, 21.517], [-10.264, 14.107, 21.708], [-0.591, 8.344, 21.833], [-12.152, 12.201, 21.698], [-2.497, 6.46, 21.835]]}}], "notes_on_the_results": {"notes": ["in its cell the two crystals have mixed, so the interface isn't abrupt: the barrier there is that of the mixed layer found, and not of the contact's own crystal and face, and the interface energy includes the heat of that reaction, as far as this thin cell and short search let it go", "the search could add or remove atoms at the chemical potentials given, as if from a reservoir, and the interface energy includes what that gained; had the two crystals been their only source, with pure elements left over, the same cells would give 1.18 J/m², or less if those elements reacted in turn"]}, "run_times": ["structure search with the learned potential PET-MAD (247 atoms): 797 s on 16 vCPUs (Intel Xeon).", "r²SCAN relaxation in our DFT code (247 atoms): 1,079 s on 60 vCPUs (AMD EPYC).", "r²SCAN single point in our DFT code (247 atoms): 967 s on 60 vCPUs (AMD EPYC)."]}